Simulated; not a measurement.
{"formula": "LaNpCl6", "space_group": "P-6", "property": "magnetic ground state among collinear orders", "method": {"name": "r²SCAN+rVV10", "program": "dft", "known_error": "On compounds of Ce, Yb and the actinides in our tests, it told rightly whether a magnet has a net moment or is an antiferromagnet in 29 of 41, and gave moments to 30 of 43 that have no magnetic order."}, "notes": ["The moments are spins alone, and a site's is that within a sphere whose radius is about 0.4 of its atom's shortest bond.", "The values with spin–orbit coupling rest on a further run, with no atom moved and the spins started along c. All the others leave it out. A small change in an actinide's spin doesn't show that the coupling matters little.", "A partly filled 5f shell has several states in r²SCAN, and a calculation can end in one that is up to 0.1 eV per atom above the lowest, with another gap and another ranking of the magnetic orders.", "The moments on neptunium are the spins alone, without the orbital moment, which opposes the spin and is usually as large or larger. The real moments on neptunium, and their order, may be quite different, or they may vanish.", "r²SCAN puts the filled 5f levels of neptunium too high and the empty ones too low, so the real gap may be much wider than r²SCAN's, as it was by 1.5 to 2 eV in our tests of three dioxides.", "With spin–orbit coupling a gap in r²SCAN+rVV10 is usually too narrow, so it needn't be nearer the real one than the gap without."], "caution": "Some of these results are doubtful; see the notes after them.", "values": {"magnetic_order": "antiferromagnetic", "kind_of_order_is_decided_in_this_method": true, "net_moment_μB_per_formula_unit": 0.0, "site_moments_μB": {"Np": [3.77, -3.77]}, "with_spin_orbit": {"sizes_of_spin_moments_μB": {"Np": 3.63}}, "without_it_on_the_same_k_points": {"sizes_of_spin_moments_μB": {"Np": 3.77}}, "list_of_orders": [{"order": "the ground state's order (spins opposed in all of the Np–Np pairs at 4.34 Å and none at 7.41 Å)", "energy_meV_per_magnetic_atom": -1.0}, {"order": "spins opposed in all of the Np–Np pairs at 4.34 Å and 2/3 at 7.41 Å", "energy_meV_per_magnetic_atom": -0.9}, {"order": "parallel spins", "energy_meV_per_magnetic_atom": 0}, {"order": "spins opposed in none of the Np–Np pairs at 4.34 Å and 2/3 at 7.41 Å", "energy_meV_per_magnetic_atom": 0.1}]}, "structure": {"cell": {"a": 7.406, "c": 4.335}, "sites": [["La", "1a", 0, 0, 0], ["Np", "1d", "1/3", "2/3", 0.5], ["Cl", "3j", 0.0554, 0.4228, 0], ["Cl", "3k", 0.2826, 0.2514, 0.5]], "relaxed_in": "r²SCAN+rVV10", "starting_structure": "a calculated one from the Open Quantum Materials Database"}, "ground_state": {"method": "r²SCAN+rVV10", "program": "dft", "energy_above_hull_meV_per_atom": 25}, "notes_on_the_results": {"notes": ["By their coarse meshes of k-points, the list's energies can be several meV off.", "Spins are opposed in all of the Np–Np pairs at 4.34 Å. The spins form alternating (001) layers, 4.3 Å apart.", "This is the lowest state found from four collinear starts. The list's distances and energies, per Np, are from rougher runs with fewer k-points, on the structure relaxed from parallel spins. With the full k-points, and relaxed only where that promised a gain, this state lies 0.9 meV per Np below parallel spins. Relaxing this order promised next to no gain, so its structure is the one to which the parallel start relaxed."]}}